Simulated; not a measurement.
{"step": "MoO(acac)2(OH)* → MoO(acac)2* + OH*", "abbreviations": {"acac": "acetylacetonate, C5H7O2"}, "face": "Mo(321)", "about": "Part of a network of reactions for the thermal atomic layer deposition of Mo on itself. The slab was cut from the crystal at rev-vdW-DF2's lattice (a = 3.149 Å), and is 8.2 Å thick, with its lowest 45% of atoms held. It has narrow (110) terraces, between close-packed steps. In rev-vdW-DF2's tests of this slab with Cl, CO and an adatom, a finer k-mesh than the energies' moved an energy of adsorption by up to 0.02 eV (0.9%), a wider cell (where the site was the same) by 0.010 eV (0.5%), and more held layers by 0.007 eV (0.4%), where the percentages are of those energies' mean size.", "method": "Plane-wave PAW DFT in our DFT code. rev-vdW-DF2 made the structures and vibrations, from starts that learned potentials proposed, and r²SCAN+rVV10, optB88-vdW and RPBE are single points on those structures. optB88-vdW is close kin to rev-vdW-DF2, so their agreement shows little, and RPBE has no dispersion, so it binds large fragments too weakly. A star marks what is adsorbed. Each fragment is alone in its cell on a clean face, where a film that grows is crowded and rough. Energies are electronic, with no zero-point energy unless they say so. The slab is Mo99, with its lowest 45 atoms held, in a cell of 1.67 nm² by 25 Å, with a dipole correction. Its k-mesh is 2×2 shifted for structures and 2×2 shifted for energies, which are extrapolated from a Gaussian smearing of 0.2 eV. Each energy had a search for lower electronic states. rev-vdW-DF2's also tested for a magnet, and the other methods have spin only where it found one. Wavenumbers are with the slab held still, so by the reduced mass the stretch of a bond to one of its atoms is too low, by up to about half where that atom is much the lighter. Reactants and products are each at their lowest found, and apart, from runs that aren't among those timed here. Atoms count as bonded within 1.22 times the sum of their covalent radii plus 0.1 Å, and hollows of different stacking aren't told apart.", "search": "The learned potential PET-MAD began 18 scans and 40 guesses with the bonds half made, and refined the lowest, which it also tried at 24 other places. Another learned potential climbed from 32 copies of the lowest tops. DFT tried 3 of the lowest paths, and a lower one may exist. Moves between sites and conformers are taken to be faster than the step. One calculator jumped between all these structures, which is the likely cause of any warning on its trajectory's energy.", "known_errors": ["Against 15 barriers of small molecules on Ru, Rh, Ir and NiAl, derived from measurements (three are those of functionals that match molecular beams, one of them RPBE), the mean absolute error was 0.41 eV (46% of the mean size) in rev-vdW-DF2, 0.50 (55%) in r²SCAN+rVV10, 0.35 (39%) in optB88-vdW and 0.16 (18%) in RPBE. On average rev-vdW-DF2 put the 7 from the gas 0.56 eV (77%) too low, the 5 splittings on the surface 0.29 eV (31%) too low and the 3 recombinations 0.28 eV (22%) too high. In rev-vdW-DF2, 29 differences between them of over 0.2 eV (0.87 on average) were 58% off, and 86% had the right sign. So rev-vdW-DF2 missed our pass mark (0.2 eV and 25%, with differences under 50% off and 85% right in sign). RPBE met it. Trends between faces are barely tested. No measured case had a halogen, a precursor or a large ligand, or was on Mo or a silicide.", "In all 26 whole reactions that were checked against tabulated enthalpies (of metal halides, carbonyls and RuO₄), all four methods put the way from the gaseous precursor to the film too far uphill, by a mean 1.6 to 1.9 eV a molecule (47% to 57% of the mean size). Their spread doesn't show this error, and how it's shared among the steps is unknown.", "A random 162 steps were searched again on PET-MAD alone, about three times as hard and from another seed. In rev-vdW-DF2 its top was over 0.1 eV lower (about 14% of a typical barrier) in 24, and that much higher in 11. Only 10 of the lower ones were converged saddles that lead to the products, and those were at most 0.5 eV lower.", "As a test of the program alone, VASP made r²SCAN+rVV10 single points on the same structures for 1099 steps of smaller fragments without spin. Its barriers differed from our DFT code's by a mean 0.004 eV (0.6% of their mean size), and by at most 0.03."], "outcome": "The top is a saddle that was converged on DFT's forces, with a negative curvature along its mode. DFT relaxations from its two sides gave the structures before and after it. Those could stop at 0.05 eV/Å, so either may be a shelf and no true minimum.", "top_above_the_reactants_eV": {"rev-vdW-DF2": 0.25, "r²SCAN+rVV10": 0.37, "optB88-vdW": 0.14, "RPBE": 0.16, "range": "0.23 eV, 100% of their mean size (0.23 eV without RPBE)"}, "reaction_energy_eV": {"rev-vdW-DF2": -0.88, "r²SCAN+rVV10": -1.05, "optB88-vdW": -0.82, "RPBE": -0.63, "range": "0.42 eV, 50% of their mean size (0.23 eV without RPBE)", "signs": "agree"}, "rates": {"about": "By transition-state theory, at kT/h over the highest in free energy of the top and the two sides, with no tunnelling, diffusion or count of equivalent paths. Where two fragments meet, a constant is per site, and is to be multiplied by both coverages. The adsorbate's atoms vibrate harmonically on a rigid slab, with imaginary modes and those under 50 cm⁻¹ raised to that, which understates the entropy of what is loosely bound.", "°C": [200, 300, 400], "forward": {"rev-vdW-DF2_zero_point_change_to_the_top_eV": 0.03, "rev-vdW-DF2_prefactor_over_the_top_at_300_°C_per_s": "3.5e+12", "log10_rate_constant_per_s": {"rev-vdW-DF2": [9.6, 10.1, 10.4], "r²SCAN+rVV10": [8.3, 9.0, 9.5], "optB88-vdW": [10.8, 11.1, 11.3], "RPBE": [10.5, 10.9, 11.1], "range": [2.5, 2.1, 1.8], "range_without_RPBE": [2.5, 2.1, 1.8]}}, "backward": {"rev-vdW-DF2_zero_point_change_to_the_top_eV": 0.02, "rev-vdW-DF2_prefactor_over_the_top_at_300_°C_per_s": "1.8e+13", "log10_rate_constant_per_s": {"rev-vdW-DF2": [0.9, 3.1, 4.6], "r²SCAN+rVV10": [-2.2, 0.5, 2.4], "optB88-vdW": [2.8, 4.6, 5.9], "RPBE": [4.6, 6.1, 7.2], "range": [6.8, 5.6, 4.8], "range_without_RPBE": [5.0, 4.1, 3.5]}}}, "in_rev-vdW-DF2": {"apart": {"MoO(acac)2(OH)*": "Mo to 6 Mo; C to 1 Mo (×4); O to 2 Mo (×3); C to 2 Mo (×2); O to 1 Mo (×2); O to 3 Mo", "MoO(acac)2*": "Mo to 6 Mo; C to 1 Mo (×4); O to 2 Mo; C to 2 Mo (×3); O to 3 Mo (×2); O to 1 Mo (×2); H to 1 Mo", "OH*": "O to 2 Mo"}, "along_the_path": {"before": {"eV_against_the_top_on_the_structures_mesh": -0.14, "parting_Mo1–O30_Å": 2.17, "bonded": "Mo to 6 Mo; C to 1 Mo (×5); O to 2 Mo (×2); C to 2 Mo; O to 1 Mo (×4)"}, "top": {"eV_against_the_top_on_the_structures_mesh": 0.0, "parting_Mo1–O30_Å": 2.73, "bonded": "Mo to 6 Mo; C to 1 Mo (×5); O to 2 Mo (×2); C to 2 Mo; O to 1 Mo (×4)"}, "after": {"eV_against_the_top_on_the_structures_mesh": -0.84, "parting_Mo1–O30_Å": 3.79, "bonded": "Mo to 6 Mo; C to 1 Mo (×5); O to 2 Mo (×3); C to 2 Mo; O to 1 Mo (×3)"}}, "at_the_top": {"bonds_to_the_slab_Å": {"Mo1–Mo(s)": [2.6, 2.64, 2.76, 2.97, 3.05, 3.11], "C6–Mo(s)": [2.17], "O7–Mo(s)": [2.17, 2.21], "C8–Mo(s)": [2.21, 2.66], "C10–Mo(s)": [2.64], "O15–Mo(s)": [2.19], "C20–Mo(s)": [2.47], "O21–Mo(s)": [2.14, 2.19], "C22–Mo(s)": [2.31], "C24–Mo(s)": [2.36], "O29–Mo(s)": [2.09], "O30–Mo(s)": [1.96], "O32–Mo(s)": [1.94]}, "own_bonds_Å": {"C2–C6": 1.49, "C6–O7": 1.38, "C6–C8": 1.47, "C8–C10": 1.44, "C10–C11": 1.5, "Mo1–O15": 2.2, "C10–O15": 1.35, "C16–C20": 1.5, "C20–O21": 1.38, "C20–C22": 1.41, "C22–C24": 1.44, "C24–C25": 1.5, "Mo1–O29": 2.1, "C24–O29": 1.42, "Mo1–O32": 1.92}, "bader_charge_e": -3.28, "bader_charges_e": {"Mo1": 1.07, "C2": 0.04, "C6": 0.41, "O7": -1.1, "C8": -0.25, "C10": 0.55, "C11": 0.04, "O15": -1.13, "C16": 0.02, "C20": 0.39, "O21": -1.11, "C22": -0.14, "C24": 0.3, "C25": 0.04, "O29": -1.09, "O30": -1.12, "O32": -1.01}, "work_function_eV": {"clean": 4.46, "with_it": 3.98}, "d_band_centre_of_the_bonded_atoms_when_clean_eV": -0.18, "largest_move_of_a_slab_atom_Å": 0.19, "wavenumbers_cm-1": "142i 73 87 100 104 110 120 132 145 151 160 171 180 185 194 197 214 216 234 242 253 268 281 286 305 316 340 349 362 380 419 426 438 444 466 484 510 513 527 560 564 572 590 620 649 749 765 794 801 804 831 926 938 972 977 991 993 1001 1010 1056 1072 1150 1160 1199 1230 1252 1281 1328 1343 1346 1352 1354 1399 1400 1410 1411 1413 1417 1420 1429 1470 2670 2896 2901 2904 2936 2954 2957 2960 3004 3010 3015 3020 3022 3067 3550", "structure_Å": "Mo1 0.00 0.00 0.89; C2 -3.02 5.94 2.52; H3 -3.92 6.24 1.96; H4 -3.29 5.87 3.59; H5 -2.25 6.71 2.40; C6 -2.54 4.62 2.02; O7 -3.46 3.64 1.75; C8 -1.14 4.15 2.02; H9 -0.32 4.90 2.22; C10 -0.94 2.74 2.17; C11 -1.68 2.00 3.25; H12 -2.60 1.52 2.90; H13 -1.93 2.69 4.07; H14 -1.03 1.20 3.64; O15 0.07 2.10 1.56; C16 5.60 -2.70 2.58; H17 6.01 -3.45 1.88; H18 6.42 -2.05 2.91; H19 5.21 -3.24 3.47; C20 4.49 -1.91 1.96; O21 3.53 -2.68 1.33; C22 4.19 -0.61 2.40; H23 4.96 -0.12 3.01; C24 3.10 0.21 1.96; C25 2.99 1.61 2.49; H26 2.44 1.61 3.45; H27 3.99 2.04 2.65; H28 2.44 2.26 1.80; O29 1.84 -0.43 1.80; O30 -0.90 -2.38 1.90; H31 -1.76 -1.91 1.96; O32 -1.90 0.11 1.17; Mo(s) -0.40 -0.86 -1.53; Mo(s) 1.98 0.53 -1.45; Mo(s) -2.47 0.77 -0.57; Mo(s) -0.01 2.15 -0.63; Mo(s) -0.25 -2.95 0.14; Mo(s) 2.04 -1.70 0.14; Mo(s) -2.11 3.81 0.06; Mo(s) -4.43 2.52 0.11; Mo(s) 0.31 5.15 0.02; Mo(s) 4.56 -0.22 0.15; Mo(s) 4.14 -3.26 -0.69"}}, "notes": ["Whatever has over nine atoms other than H is in a wider cell than the rest. Each energy is taken against its own cell's clean slab."], "run_times": ["a search for a fragment's poses with the learned potential PET-MAD (131 atoms): 1,703 s on 16 vCPUs (AMD EPYC).", "a search for a step's saddles with the learned potential PET-MAD (131 atoms): 1,896 s on 16 vCPUs (AMD EPYC).", "rev-vdW-DF2 search for a saddle and its ends in our DFT code, with the learned potential PET-MAD choosing the steps (131 atoms): 2,587 s on 16 vCPUs (Intel Xeon).", "rev-vdW-DF2 relaxation of a slab in our DFT code (99 atoms): 82 s on 16 vCPUs (AMD EPYC).", "rev-vdW-DF2 single point on a slab in our DFT code, with a search for lower electronic states, 3 runs (99 to 131 atoms): 57 to 800 s each on 16 vCPUs (AMD EPYC).", "r²SCAN+rVV10 single point on a slab in our DFT code, with a search for lower electronic states, 2 runs (99 to 131 atoms): 197 to 1,190 s each on 16 vCPUs (AMD EPYC, Intel Xeon).", "optB88-vdW single point on a slab in our DFT code, with a search for lower electronic states, 2 runs (99 to 131 atoms): 72 to 90 s each on 16 vCPUs (AMD EPYC).", "RPBE single point on a slab in our DFT code, with a search for lower electronic states, 2 runs (99 to 131 atoms): 51 to 73 s each on 16 vCPUs (AMD EPYC).", "searches for saddles and their ends with a learned potential, and not DFT (131 atoms): 53 s on one shared H100.", "rev-vdW-DF2 force constants of an adsorbate by finite differences in our DFT code, 6 runs (131 atoms): 1,065 to 4,235 s each on 16 vCPUs (AMD EPYC, Intel Xeon)."]}